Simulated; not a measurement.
{"formula": "IrPd2Zn4", "space_group": "I4/mmm", "property": "optical response and colour of a metal", "method": {"name": "r²SCAN", "program": "dft", "known_error": "In our tests on 21 metals, its reflectance near 633 nm missed the measured one by 4 percentage points in the median, but by 19 to 28 in copper, TiN and AuAl₂, and in an earlier test by 38 in VN."}, "notes": ["The spectrum is that of independent particles, without local fields or spin–orbit coupling. The free electrons' damping isn't calculated, but taken as 0.1 eV. The transitions between bands are smeared by 0.1 eV, and their lifetimes, which would smooth peaks and dips, are left out.", "A reflectance is a flat surface's at normal incidence, and the colour is that of its mirror reflection in daylight. They and ε are means over polarisations. The film is free-standing and has that mean ε, and the sunlight is AM1.5G. The sphere is far smaller than the wavelength, and a value for a range is a mean over photon energy.", "The lowest plasmon is taken as the first energy at which ε₁ rises through zero with an ε₂ under 2, or under 5 if that zero is sharp. The strongest peak of energy loss can lie far higher. Over 8 eV ε₁ often grazes zero, so the plasmon can be many eV wide, and another zero could have counted. Its energy hasn't been tested against measurement."], "values": {"unscreened_plasma_energy_of_free_electrons_eV": 5.59, "least_unscreened_plasma_energy_over_polarisations_eV": 4.78, "polarisation_of_plasmon_and_onset": "along c", "lowest_plasmon_eV": 12.85, "interband_onset_eV": null, "reflectance_percent": {"450 nm": 48, "550 nm": 53, "633 nm": 52, "650 nm": 53}, "permittivity_at_633_nm": {"ε1": -0.69, "ε2": 15}, "interband_ε2": {"0.5 eV": 20, "0.75 eV": 15, "1 eV": 12, "1.25 eV": 18, "1.5 eV": 18, "2 eV": 15, "3 eV": 12, "5 eV": 5.0}, "plasmonic_quality_−ε1/ε2_at_633_nm": 0.04, "colour_CIELAB": {"L*": 78, "a*": -3, "b*": 4, "C*": 4}, "sunlight_absorbed_by_an_opaque_piece_percent": 42, "daylight_through_a_10_nm_film_percent": 29, "width_of_hyperbolic_range_eV": 0.0, "absorption_of_a_small_sphere_in_water_um2_per_um3": {"400 to 700 nm": 19, "700 to 1350 nm": 6.5}, "mean_interband_ε2_from_800_to_2500_nm": 16}, "structure": {"cell": {"a": 5.829, "c": 6.248}, "sites": [["Ir", "2a", 0, 0, 0], ["Pd", "4c", 0, 0.5, 0], ["Zn", "8f", 0.25, 0.25, 0.25]], "relaxed_in": "r²SCAN", "starting_structure": "a calculated one from the Alexandria database"}, "ground_state": {"method": "r²SCAN", "program": "dft", "energy_above_hull_meV_per_atom": 26, "magnetic_order": "none"}, "notes_on_the_results": {"notes": ["The free electrons' plasma energy is 5.59 eV (4.8 across c and 6.9 along c). The plasmon is given for light polarised along c, where the crystal conducts best. That polarisation's ε₁ first rises through zero at 4.33 eV, but with an ε₂ of 5.2 that is too damped to count as a plasmon. The lowest zero that is sharp, or has little loss, is the plasmon at 12.85 eV.", "Up to 8 eV, the mean ε₂ of the transitions between bands has local peaks of 18 at 1.4 eV and 6.9 at 5.4 eV. For light polarised along c, the ε₂ of the transitions between bands is already over 1 at 0.3 eV, the lowest energy that is looked at, so no onset is given. A clear window, in which it stays under 1 just above the plasmon, is looked for only where the plasmon lies under 5 eV.", "At 633 nm, by axis, ε is 2.9 + 16i across c and −7.9 + 14i along c. Depending on the polarisation, it reflects 47% across c and 62% along c, a contrast of 14 points by the unrounded values.", "Between 0.5 and 5 eV, a small sphere of it in water absorbs with its most prominent peak at 4.36 eV, where its cross-section for each volume is 70 μm² per μm³ and ε is −1.5 + 5.4i for the polarisation that absorbs most. The sphere's plasmon needs ε₁ near −3.5 and a small ε₂.", "From 1.04 eV to 3.09 eV, ε₁ is negative for one polarisation and positive for another, and that is the widest of several such stretches. But to count as hyperbolic it has to be larger in size than ε₂ in both, and no such range is 0.05 eV wide. Within that stretch it comes nearest at 1.20 eV, where ε is 4.9 + 21i across c and −21 + 12i along c."]}, "run_times": {"this_property": ["r²SCAN single point with independent-particle optics (7 atoms, 576 k-points, 288-point k-mesh for the optics, 100 bands, k·p interpolation between the k-points): 59 s on 4 vCPUs (AMD EPYC)."]}}